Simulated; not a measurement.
{"formula": "BaPdSi", "space_group": "P2_13", "property": "Seebeck coefficient against doping and temperature", "of": {"carriers": "electrons"}, "method": {"name": "Boltzmann equation at a constant relaxation time, on r²SCAN's bands with spin–orbit coupling", "program": "The DFT code and BoltzTraP2 26.3.1", "known_error": "In our tests on six undoped semimetals at 300 K, it had the wrong sign in four, and missed the measured coefficients by 9 to 177 μV/K. In later tests with the DFT code on ScAs and WSi₂, whose bands overlap by over 1 eV, it had the right signs, and missed their small coefficients by up to 7 μV/K. Our only test on a doped crystal whose bands overlap by over 0.1 eV in r²SCAN was Cu₃SbSe₄, which is really a semiconductor, and there it missed measured coefficients by up to 340 μV/K."}, "notes": ["BoltzTraP2 interpolated the bands from 579 k-points that symmetry leaves distinct, and misses further points near the edges by about 2 meV.", "Each mass is that of one parabolic band with as many electrons and the same conductivity or Seebeck coefficient. Those are of the electrons alone, and count the undoped crystal's own among them.", "While one sign of carrier conducts, the coefficient depends on how the relaxation time changes with energy, and not on its length. The second set of values has scattering in proportion to the density of states, which in doped crystals missed measurements by more, nearly always falling short, and sometimes had the wrong sign. Among undoped semimetals it had the measured sign in CoSi, NbP, NbAs, TaAs and ScAs, but on r²SCAN's bands not in Fe₂VAl.", "Doping only moves the Fermi level in the static crystal's bands, which is crude at 10²¹ per cm³. Phonon drag and polarons are left out, and whether the crystal can be so doped or so heated isn't calculated."], "caution": "Some of these results are doubtful; see the notes after them.", "values": {"net_doping_per_cm3": [1e+18, 1e+19, 1e+20, 1e+21], "seebeck_coefficient_microvolt_per_K": {"300 K": [8, 8, 8, 7], "600 K": [16, 16, 16, 13], "900 K": [24, 24, 24, 17]}, "seebeck_coefficient_with_scattering_by_density_of_states_microvolt_per_K": {"300 K": [-6, -6, -6, -2], "600 K": [-12, -12, -11, -4], "900 K": [-16, -15, -15, -5]}, "conductivity_over_relaxation_time_1e18_per_ohm_m_s": {"300 K": [100, 100, 99, 88], "600 K": [100, 100, 99, 88], "900 K": [100, 100, 100, 90]}, "undoped_seebeck_coefficient_microvolt_per_K": {"300 K": 8, "600 K": 16, "900 K": 24}, "undoped_seebeck_coefficient_with_scattering_by_density_of_states_microvolt_per_K": {"300 K": -6, "600 K": -12, "900 K": -16}, "undoped_conductivity_over_relaxation_time_1e18_per_ohm_m_s": {"300 K": 100, "600 K": 100, "900 K": 100}, "undoped_carriers_of_each_sign_per_cm3": {"300 K": 9.7e+20, "600 K": 1e+21, "900 K": 1.1e+21}, "fermi_level_above_the_conduction_band_bottom_eV": {"300 K": [0.27, 0.27, 0.28, 0.39], "600 K": [0.27, 0.27, 0.28, 0.4], "900 K": [0.29, 0.29, 0.3, 0.4]}, "conductivity_mass_in_electron_masses": {"300 K": [0.72, 0.72, 0.72, 0.74], "600 K": [0.73, 0.73, 0.73, 0.76], "900 K": [0.75, 0.75, 0.75, 0.79]}, "seebeck_mass_in_electron_masses": {"300 K": [0.8, 0.8, 0.79, 0.68], "600 K": [0.81, 0.81, 0.8, 0.69], "900 K": [0.8, 0.8, 0.79, 0.7]}, "overlap_of_these_bands_eV": 0.68}, "structure": {"cell": {"a": 6.702}, "sites": [["Ba", "4a", 0.1132, 0.1132, 0.1132], ["Pd", "4a", 0.845, 0.845, 0.845], ["Si", "4a", 0.4047, 0.4047, 0.4047]], "relaxed_in": "r²SCAN", "starting_structure": "a calculated one from the Materials Project"}, "ground_state": {"method": "r²SCAN", "program": "dft", "energy_above_hull_meV_per_atom": 0, "magnetic_order": "none"}, "notes_on_the_results": {"notes": ["The undoped crystal's own electrons and holes change the coefficient by 10 μV/K or more up to 10²¹ per cm³ at 300 K, up to 10²¹ at 600 K and up to 10²¹ at 900 K, and the second set's often at heavier doping and lower temperature too. Those values, of which some even have their sign reversed, hang on the overlap, and on giving electrons and holes the same relaxation time. HSE06 gives these bands no gap.", "The bands have an overlap of 0.68 eV, against an overlap of 0.66 eV without spin–orbit coupling. A narrow gap or an overlap can change much with the method, and these results with it.", "Within 0.3 eV of their bottom, the conduction bands have minima at a point near k = (0.22, 0, 0.12) (one valley, with one spin) and at Γ (one valley, with one spin, 0.01 eV higher). Here k is in the reciprocal axes of the conventional cell. Valleys with a barrier of under 15 meV between them count as one. Where the coupling parts the spins, a valley that is named for a point may lie beside it.", "If the real crystal has a gap, even HSE06 may leave it too narrow or closed, since the structure was relaxed without one, which can move the bonds that set it.", "The undoped values hang on the overlap, and the coefficient above all on the assumption that electrons and holes have the same relaxation time. At 300, 600 and 900 K the two sets disagree even in its sign, so the bands alone don't settle it.", "No doping that was calculated gives the coefficient the carriers' own sign, so they have no power factor.", "The remaining notes are on the crystal's structure and ground state.", "Learned potentials relaxed some other structures of this formula and put them higher, and DFT didn't calculate them, so one may still be lower."]}, "run_times": {"this_property": ["r²SCAN+SOC single point with band energies, 4 runs (12 atoms, 250 k-points): from 34 s (bands at 15 k-points) to 2.5 min (bands at 257 k-points) on 16 vCPUs (AMD EPYC), summing to 6.8 min.", "BoltzTraP2, band interpolation and Boltzmann transport (12 atoms, 24 bands, 579 irreducible k-points): 13 s on 4 vCPUs (AMD EPYC).", "BoltzTraP2, band interpolation and search for valleys (12 atoms, 24 bands, 579 irreducible k-points): 9 s on 4 vCPUs (AMD EPYC).", "Together these used 1.8 vCPU-hours."]}}